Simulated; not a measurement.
{"formula": "Mg3Rh2Ga3", "space_group": "Cmcm", "property": "optical response and colour of a metal", "method": {"name": "r²SCAN", "program": "dft", "known_error": "In our tests on 21 metals, its reflectance near 633 nm missed the measured one by 4 percentage points in the median, but by 19 to 28 in copper, TiN and AuAl₂, and in an earlier test by 38 in VN."}, "notes": ["The spectrum is that of independent particles, without local fields or spin–orbit coupling. The free electrons' damping isn't calculated, but taken as 0.1 eV. The transitions between bands are smeared by 0.1 eV, and their lifetimes, which would smooth peaks and dips, are left out.", "A reflectance is a flat surface's at normal incidence, and the colour is that of its mirror reflection in daylight. They and ε are means over polarisations. The film is free-standing and has that mean ε, and the sunlight is AM1.5G. The sphere is far smaller than the wavelength, and a value for a range is a mean over photon energy.", "The lowest plasmon is taken as the first energy at which ε₁ rises through zero with an ε₂ under 2, or under 5 if that zero is sharp. The strongest peak of energy loss can lie far higher. Over 8 eV ε₁ often grazes zero, so the plasmon can be many eV wide, and another zero could have counted. Its energy hasn't been tested against measurement."], "structure": {"cell": {"a": 3.155, "b": 10.185, "c": 16.414}, "sites": [["Mg", "4c", 0, 0.1423, 0.25], ["Mg", "8f", 0, 0.4632, 0.1173], ["Rh", "8f", 0, 0.2601, 0.6212], ["Ga", "4c", 0, 0.8692, 0.25], ["Ga", "8f", 0, 0.1391, 0.0187]], "relaxed_in": "r²SCAN", "starting_structure": "a calculated one from the Alexandria database"}, "values": {"unscreened_plasma_energy_of_free_electrons_eV": 4.14, "least_unscreened_plasma_energy_over_polarisations_eV": 3.35, "polarisation_of_plasmon_and_onset": "along c", "lowest_plasmon_eV": 14.94, "interband_onset_eV": null, "reflectance_percent": {"450 nm": 52, "550 nm": 51, "633 nm": 55, "650 nm": 56}, "permittivity_at_633_nm": {"ε1": -2.9, "ε2": 14}, "interband_ε2": {"0.5 eV": 107, "0.75 eV": 57, "1 eV": 39, "1.25 eV": 30, "1.5 eV": 19, "2 eV": 14, "3 eV": 15, "5 eV": 6.5}, "plasmonic_quality_−ε1/ε2_at_633_nm": 0.2, "colour_CIELAB": {"L*": 77, "a*": 2, "b*": -1, "C*": 2}, "sunlight_absorbed_by_an_opaque_piece_percent": 38, "daylight_through_a_10_nm_film_percent": 28, "width_of_hyperbolic_range_eV": 0.0, "absorption_of_a_small_sphere_in_water_um2_per_um3": {"400 to 700 nm": 16, "700 to 1350 nm": 4.8}, "mean_interband_ε2_from_800_to_2500_nm": 46}, "ground_state": {"method": "r²SCAN", "program": "dft", "energy_above_hull_meV_per_atom": 65, "magnetic_order": "none"}, "notes_on_the_results": {"notes": ["The free electrons' plasma energy is 4.14 eV (3.3 along a, 3.8 along b and 5.1 along c). The plasmon is given for light polarised along c, where the crystal conducts best. With the transitions between bands, the lowest plasmon lies at 14.94 eV, where that polarisation's ε₁ rises through zero and ε₂, with the free electrons' part, is 0.67.", "For light polarised along c, the ε₂ of the transitions between bands is already over 1 at 0.3 eV, the lowest energy that is looked at, so no onset is given. A clear window, in which it stays under 1 just above the plasmon, is looked for only where the plasmon lies under 5 eV.", "At 633 nm, by axis, ε is 3.9 + 17i along a, −2.9 + 13i along b and −9.6 + 13i along c. Depending on the polarisation, it reflects 47% along a, 52% along b and 65% along c, a contrast of 18 points.", "The absorption of a small sphere of it in water has no strong, clear peak between 0.5 and 5 eV, but rises to 83 μm² per μm³ by 5 eV. The sphere's plasmon needs ε₁ near −3.5 and a small ε₂.", "From 1.45 eV to 3.09 eV, ε₁ is negative for one polarisation and positive for another, and that is the widest of several such stretches. But to count as hyperbolic it has to be larger in size than ε₂ in both, and no such range is 0.05 eV wide. Within that stretch it comes nearest at 2.08 eV, where ε is 5.7 + 17i along a, 0.36 + 13i along b and −7.1 + 13i along c."]}, "run_times": {"this_property": ["r²SCAN single point with independent-particle optics (16 atoms, 300 k-points, 205 bands, k·p interpolation between the k-points): 87 s on 16 vCPUs (Intel Xeon)."]}}